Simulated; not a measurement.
{"material": "amorphous Ge₃₁Sb₃₁Se₃₈", "family": "infrared chalcogenide glasses", "design": {"base": "Ge", "second": "Sb", "second_percent": 31, "third": "Se", "third_percent": 38, "fourth": null, "fourth_percent": 0}, "nominal_atomic_percent": {"Ge": 31.0, "Sb": 31.0, "Se": 38.0}, "method": "One cell of this glass, which learned potentials quenched from the melt and DFT then relaxed. One cell's values scatter about the glass's. The melts were cooled under a load, which was chosen to bring six trial glasses near their measured densities. So fast a quench leaves more disorder than a real glass has, and the composition may really crystallise or unmix. VASP then calculated the cells in r²SCAN+rVV10 at one k-point, without spin. A learned potential proposes how the ions follow a strain or a field, and directions in which it slides are pinned. That can leave one cell's modulus a fifth too high. The moduli are Voigt's averages, an upper bound. Neighbours are counted within 0.4 Å of the sum of their covalent radii but not across four-membered rings, and their means are over the atoms. The mean bond length averages each kind of bond's median. The formation energy is from the elements' crystals and molecules, with no correction. The electrons' responses are plain r²SCAN's. The spectrum is of independent electrons on a finer mesh, with the empty bands raised by HSE06's shift. Tauc's line is fitted where α is 100,000 to 400,000 per cm. The index is at 1550 nm, from that spectrum alone. The index leaves out the defects' absorption, below the Tauc gap or under 0.25 eV in r²SCAN. A nearly gapless cell's index can be a fifth from the others'.", "check_against_measurements": {"summary": "Against measurements on chalcogenide films and glasses, this method's mean error, and its root-mean-square error in a change, were: density 3% low and 4% (32 cases, and 1 with no value); Young's modulus 14% low and 20% (32 cases); index 7% high and 11% (18 cases); dielectric constant κ 4% high and 24% (8 cases, and 2 with no value); Tauc gap 22% low and 29% (27 cases). Over amorphous materials of all sorts, they were 1% high and 2% for 50 bond lengths, and 1% high and 13% for 53 coordination numbers. Between like materials the Tauc gap did no better than predicting no change. There were too few cases to judge dielectric constant κ. No formation energy or thermal conductivity was compared.", "properties": {"density": {"bar": "met", "least_change_taken_as_resolved": "10%"}, "Young's modulus": {"bar": "missed, with an error in a change of 20%, against a bar of 13% and 44% for predicting no change", "least_change_taken_as_resolved": "22%"}, "refractive index": {"bar": "missed, with an error in a change of 11%, against a bar of 3.5% and 22% for predicting no change", "least_change_taken_as_resolved": "13%"}, "mean bond length": {"bar": "missed, with an error in a change of 2.7% among films, against a bar of 2% and 22% for predicting no change", "least_change_taken_as_resolved": "4%"}, "mean coordination number": {"bar": "missed, with an error in a change of 13% (15% among films), against a bar of 10% and 69% for predicting no change", "least_change_taken_as_resolved": "17%"}}, "failed": {"Tauc gap, between like materials": "an error in a change of 29%, against a bar of 9% and 24% for predicting no change"}}, "atoms_in_the_cell": {"Ge": 30, "Sb": 30, "Se": 37}, "density_g_per_cm3": 5.132, "youngs_modulus_gpa": 25.668, "mean_coordination": 2.99, "mean_bond_length_angstrom": 2.594, "formation_energy_ev_per_atom": -0.045, "refractive_index": 4.298, "tauc_gap_ev": 0.592, "bulk_modulus_gpa": 20.96, "shear_modulus_gpa": 9.904, "hse06_gap_between_levels_at_gamma_ev": 0.674, "failures": ["It gave no response to a field. Its ε∞ was very uneven or far too large, as a level in the gap can make it, and is left out."], "structure_from_the_learned_potential": {"cubic_cell_side_angstrom": 14.015, "positions_angstrom": {"Ge": [[5.8, 8.708, 6.047], [1.23, 2.418, 11.492], [0.6, 2.7, 13.986], [0.774, 5.444, 4.522], [2.714, 0.575, 8.048], [13.031, 13.756, 7.244], [4.572, 0.216, 3.513], [1.524, 4.403, 8.177], [7.876, 11.691, 12.479], [3.241, 6.122, 7.842], [2.133, 8.032, 1.472], [1.163, 12.69, 7.789], [4.434, 9.212, 4.011], [5.361, 4.379, 11.197], [8.471, 0.041, 11.841], [3.99, 4.487, 2.28], [8.521, 8.458, 13.572], [4.318, 7.395, 9.603], [9.869, 11.831, 1.411], [11.137, 12.147, 7.349], [9.361, 7.086, 3.402], [12.686, 4.77, 2.362], [11.662, 7.26, 6.904], [3.23, 1.444, 10.322], [2.55, 2.581, 1.569], [5.771, 1.193, 1.59], [4.622, 5.71, 0.241], [1.769, 11.165, 13.502], [7.564, 13.567, 1.552], [11.814, 12.613, 3.96]], "Sb": [[5.015, 13.462, 7.224], [6.126, 1.37, 5.388], [12.962, 13.437, 13.16], [8.974, 5.641, 8.475], [7.189, 4.861, 0.34], [12.316, 2.28, 7.583], [4.454, 9.671, 8.167], [10.111, 5.206, 13.943], [7.297, 11.412, 9.077], [2.301, 8.107, 11.189], [7.94, 13.219, 4.519], [4.118, 11.847, 4.849], [1.307, 11.447, 5.397], [6.456, 3.461, 2.8], [6.517, 0.085, 9.764], [11.377, 2.096, 10.29], [0.534, 11.402, 10.008], [0.424, 8.668, 9.098], [8.012, 10.177, 6.023], [11.678, 8.121, 10.909], [10.266, 10.571, 9.398], [0.321, 7.726, 13.331], [8.876, 13.506, 7.276], [9.597, 2.176, 6.654], [3.289, 6.341, 4.012], [4.527, 13.662, 11.743], [6.411, 9.136, 2.053], [3.145, 10.942, 11.191], [4.717, 4.833, 6.077], [2.177, 8.433, 6.836]], "Se": [[7.101, 3.21, 12.251], [13.648, 4.898, 0.135], [9.929, 10.548, 13.211], [6.697, 6.487, 6.334], [13.906, 5.529, 6.747], [0.366, 4.321, 10.293], [8.756, 3.041, 9.011], [6.353, 11.879, 0.311], [10.161, 5.425, 6.179], [9.372, 8.675, 7.763], [1.418, 13.488, 13.856], [6.97, 6.647, 2.696], [13.702, 13.782, 4.862], [13.621, 10.197, 13.049], [14.003, 3.32, 3.669], [11.6, 6.131, 9.205], [9.37, 7.135, 11.655], [12.323, 11.687, 1.848], [10.392, 7.539, 1.046], [4.136, 1.731, 13.995], [2.369, 1.065, 3.398], [4.578, 3.192, 9.316], [2.313, 10.464, 1.686], [10.228, 0.382, 3.821], [8.767, 9.63, 3.501], [9.443, 0.26, 0.139], [13.704, 0.681, 10.816], [6.255, 6.507, 10.625], [13.185, 6.868, 3.394], [1.933, 2.48, 6.755], [4.314, 8.053, 0.157], [12.544, 1.604, 0.431], [10.44, 4.07, 2.339], [6.723, 10.005, 11.279], [11.46, 10.779, 5.413], [3.367, 4.874, 12.414], [10.489, 13.641, 10.519]]}}, "structure_relaxed_by_dft": {"cubic_cell_side_angstrom": 14.149, "positions_angstrom": {"Ge": [[5.999, 8.726, 6.111], [1.324, 2.597, 11.766], [0.399, 2.925, 0.075], [0.69, 4.914, 4.651], [2.686, 0.653, 8.139], [13.111, 13.897, 7.261], [4.325, 0.166, 3.445], [1.552, 4.455, 8.317], [7.968, 11.92, 12.626], [3.273, 6.154, 7.87], [2.576, 8.157, 1.292], [1.136, 12.864, 7.885], [4.689, 9.066, 4.04], [5.295, 4.344, 11.255], [8.608, 0.165, 11.947], [3.89, 4.793, 2.274], [8.815, 8.607, 13.931], [4.444, 7.36, 9.634], [9.853, 11.978, 1.484], [11.113, 12.429, 7.359], [9.7, 6.716, 3.177], [12.313, 4.593, 2.831], [11.897, 7.215, 7.131], [3.221, 1.528, 10.41], [2.434, 2.854, 1.616], [5.536, 1.204, 1.522], [4.784, 5.697, 0.175], [1.891, 11.333, 13.577], [7.43, 13.774, 1.55], [11.9, 12.834, 3.948]], "Sb": [[4.897, 13.472, 7.343], [6.009, 1.14, 5.35], [13.065, 13.606, 13.268], [9.015, 5.688, 8.549], [7.292, 4.74, 0.243], [12.476, 2.303, 7.626], [4.733, 9.668, 8.289], [10.934, 5.647, 13.351], [7.567, 11.378, 9.179], [2.644, 8.45, 11.273], [8.02, 13.323, 4.529], [4.07, 11.776, 4.784], [1.251, 11.395, 5.573], [6.246, 3.476, 2.73], [6.593, 14.126, 9.687], [11.61, 2.031, 10.387], [0.616, 11.641, 10.188], [0.538, 8.851, 9.36], [8.197, 10.241, 5.98], [11.913, 7.574, 11.431], [10.504, 10.793, 9.406], [0.807, 7.669, 13.307], [8.876, 13.848, 7.251], [9.777, 2.328, 6.599], [3.087, 6.759, 3.97], [4.661, 13.996, 11.835], [6.674, 9.095, 2.148], [3.325, 11.419, 11.242], [4.616, 5.031, 5.891], [2.27, 8.669, 7.105]], "Se": [[6.889, 3.019, 12.32], [13.508, 5.037, 0.671], [10.032, 10.785, 13.387], [6.756, 6.462, 6.342], [14.112, 5.6, 6.91], [0.331, 4.338, 10.396], [8.781, 3.11, 8.934], [6.362, 11.988, 0.253], [10.257, 5.546, 6.269], [9.635, 8.855, 7.827], [1.336, 13.601, 14.132], [7.229, 6.566, 2.587], [13.901, 13.805, 4.902], [13.997, 10.063, 13.17], [13.299, 2.907, 4.061], [11.657, 5.929, 9.393], [9.293, 7.383, 11.78], [12.33, 11.843, 1.85], [10.9, 7.657, 0.89], [3.833, 1.831, 14.133], [2.261, 1.382, 3.505], [4.54, 3.28, 9.294], [2.609, 10.589, 1.562], [10.349, 0.482, 3.793], [8.9, 9.616, 3.562], [9.397, 0.263, 0.216], [13.929, 0.779, 11.013], [6.345, 6.392, 10.683], [13.1, 6.595, 3.825], [1.898, 2.566, 6.836], [4.721, 8.085, 14.144], [12.54, 1.654, 0.346], [10.039, 4.262, 2.441], [6.879, 10.181, 11.39], [11.434, 11.029, 5.429], [3.36, 4.996, 12.499], [10.699, 13.736, 10.722]]}}, "run_times": ["melt and quench on a learned NEP in LAMMPS, and an anneal on PET-MAD-S 1.6, 6 runs (97 to 103 atoms): 1,110 to 1,207 s each on 4 vCPUs (AMD EPYC).", "r²SCAN+rVV10 relaxation in VASP, 6 runs (97 to 103 atoms): 480 to 1,191 s each on 16 vCPUs (AMD EPYC, Intel Xeon).", "r²SCAN response to a field in VASP, 4 runs (97 to 103 atoms): 1,460 to 3,499 s each on 16 vCPUs (AMD EPYC, Intel Xeon).", "r²SCAN+rVV10 force constants in VASP, 4 runs (97 to 103 atoms): 322 to 504 s each on 16 vCPUs (Intel Xeon).", "r²SCAN+rVV10 elastic constants in VASP, 6 runs (97 to 103 atoms): 605 to 1,240 s each on 16 vCPUs (AMD EPYC, Intel Xeon).", "HSE06 levels in VASP, 4 runs (97 to 103 atoms): 158 to 250 s each on 16 vCPUs (AMD EPYC, Intel Xeon).", "r²SCAN optical spectrum in VASP, 4 runs (97 to 103 atoms): 410 to 705 s each on 16 vCPUs (AMD EPYC, Intel Xeon)."]}